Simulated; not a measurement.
{"material": "P-31m Ta₂N(10-10) on Pnma NiSi(001)", "family": "joints between two conductors", "design": {"substrate": "NiSi", "film": "Ta2N", "fit": 1}, "method": "One abrupt interface between two stoichiometric slabs in vacuum, at 0 K, with the film strained to the substrate. Indices are on the axes of each space group's standard setting. Each crystal was relaxed beforehand in r²SCAN+rVV10 in VASP. The learned potential PET-MAD ranked its faces and endings, and with D3 chose the arrangement, and but for magnetic metals and some other magnets set the film's thinning and inner displacements and each slab's far face, which DFT holds as they are. r²SCAN+rVV10 in our DFT code (PAW, 480 eV, dipole correction) relaxed up to 6 Å on each side of the interface, and the same atoms of each slab alone, for up to three pairs of endings. The values are those of the pair with the highest work of separation less the cost of its two cuts, which is the potential's less what the bare slabs gain in DFT.", "check_against_measurements": {"summary": "The works were compared with published values for 30 pairs. The 6 pairs of solid elements, whose values rest on estimated surface energies, were 0.27 J/m² off (root mean square), but the 24 of a metal on a carbide, nitride or boride, mostly measured as liquid drops and then raised by 28% (the median by which the solid metals' calculated surface energies exceed their liquids' measured surface tensions), were 1.3 J/m² too high on average, and their differences hardly beat predicting none (1.15 against 1.26 J/m²). The work functions of 41 faces, nearly all of elements, were 0.31 eV off, and 0.11 eV too low on average. Works between other compounds, and the distance, are unchecked. About a fifth of the library was added after this comparison: most of its magnets, ordered alloys and semimetals, every crystal of over 24 atoms, and those with Pr, Nd or a noble gas.", "properties": {"work of separation": {"bar": "missed, with an error in a change of 1.18 J/m², against a bar of 0.45 and 1.44 for predicting no change", "least_change_taken_as_resolved": "1.45 J/m²"}, "contact potential": {"bar": "missed, with an error in a change of 0.41 eV, against a bar of 0.30 and 0.82 for predicting no change", "least_change_taken_as_resolved": "0.45 eV"}}}, "warnings": ["Nothing tests how far the two crystals would react in time, or whether this interface could be grown. Other faces, endings or oxygen contents can give very different values."], "caution": "Some of these results are doubtful; see the notes after them.", "substrate": {"formula": "NiSi", "space_group": "Pnma", "lattice_lengths_A": [5.109, 3.329, 5.567], "face": "(001)", "cells_in_the_ending": 1, "outer_planes_before_relaxing": "Si, Ni at 0.6 Å, Ni at 1.3 Å, Si at 1.9 Å", "on_the_relaxed_bare_face": "each element's outermost atom lies at a depth of 0.0 Å for Si and 1.0 Å for Ni", "bare_work_function_eV": 4.58}, "film": {"formula": "Ta2N", "space_group": "P-31m", "lattice_lengths_A": [5.279, 5.279, 4.923], "face": "(10-10)", "cells_in_the_ending": 1, "outer_planes_before_relaxing": "Ta₂N, Ta₂N at 1.5 Å", "on_the_relaxed_bare_face": "each element's outermost atom lies at a depth of 0.0 Å for N and 0.2 Å for Ta", "note": "The lattice lengths are the unstrained crystal's, and the bare levels the strained film's.", "bare_work_function_eV": 4.25}, "fit": "2 cells of Ta₂N(10-10) on 3 of NiSi(001), with [1-210] along [100], in 51.0 Å² and 114 atoms; the film is strained by +1.4% and −3.2% in the plane and +0.6% along its normal", "values": {"work_of_separation_J_per_m2": 3.97, "shortest_distance_across_A": 1.92, "contact_potential_eV": -0.34}, "standard_errors": {}, "definitions": {"work_of_separation_J_per_m2": "The energy to part the interface into two relaxed slabs, with the film still strained.", "shortest_distance_across_A": "The shortest distance between an atom of the substrate and one of the film.", "contact_potential_eV": "The film's work function less the substrate's, on the bare faces that join."}, "search": ["the learned potential PET-MAD, with D3's dispersion, relaxed 32 placings, and has a work of separation of 4.26 J/m² for this one", "NiSi ends, before relaxing and in one cell of its face, in Si, Ni at 0.6 Å, Ni at 1.3 Å, Si at 1.9 Å", "Ta₂N ends, before relaxing and in one cell of its face, in Ta₂N, Ta₂N at 1.5 Å"], "other_endings": [], "bonding": "shortest distance across 1.92 Å (N–Si, the film's atom first); contacts within 1.17 times their covalent radii and 0.7 Å of both atoms' shortest: N–Si 3.9 per nm² at 1.92–1.98 Å, Ta–Ni 13.7 per nm² at 2.50–3.38 Å, Ta–Si 11.8 per nm² at 2.56–3.26 Å", "structure": {"cell_A": [[0.0, 5.109, 0.0], [-9.986, 0.0, 0.0], [0.0, 0.0, 40.32]], "symbols": "Si Ni Ni Si Si Ni Ni Si Si Ni Ni Si Si Ni Ni Si Si Ni Ni Si Si Ni Ni Si Si Ni Ni Si Si Ni Ni Si Si Ni Ni Si Si Ni Ni Si Si Ni Ni Si Si Ni Ni Si Si Ni Ni Si Si Ni Ni Si Si Ni Ni Si Ta Ta N Ta Ta N Ta Ta N Ta Ta N Ta Ta N Ta Ta N Ta Ta N Ta Ta N Ta Ta N Ta Ta N Ta Ta N Ta Ta N Ta Ta N Ta Ta N Ta Ta N Ta Ta N Ta Ta N Ta Ta N", "substrate_atoms": 60, "positions_from_the_learned_potential_A": [[-4.16, 0.94, 6.91], [-5.83, 2.42, 7.33], [-5.82, 5.02, 7.99], [-4.16, 3.46, 8.47], [-5.82, 1.61, 9.48], [-4.16, 0.02, 10.04], [-4.16, 2.6, 10.7], [-5.82, 4.19, 11.3], [-4.16, 0.91, 12.21], [-5.82, 2.51, 12.8], [-5.82, 5.07, 13.48], [-4.16, 3.47, 14.07], [-5.78, 1.63, 14.99], [-4.13, 0.03, 15.65], [-4.15, 2.59, 16.31], [-5.84, 4.14, 16.84], [-4.24, 1.0, 17.94], [-6.04, 2.49, 18.53], [-6.09, 5.02, 18.93], [-4.49, 3.55, 19.79], [-0.83, 0.94, 6.91], [-2.5, 2.42, 7.33], [-2.5, 5.02, 7.99], [-0.83, 3.46, 8.47], [-2.5, 1.61, 9.48], [-0.83, 0.02, 10.04], [-0.83, 2.6, 10.7], [-2.5, 4.19, 11.3], [-0.83, 0.91, 12.21], [-2.5, 2.51, 12.8], [-2.5, 5.07, 13.48], [-0.83, 3.47, 14.07], [-2.51, 1.64, 15.0], [-0.89, 0.03, 15.64], [-0.85, 2.59, 16.28], [-2.51, 4.2, 16.99], [-0.8, 0.96, 17.91], [-2.43, 2.59, 18.53], [-2.53, 0.03, 19.08], [-0.57, 3.65, 19.6], [-7.49, 0.94, 6.91], [-9.15, 2.42, 7.33], [-9.15, 5.02, 7.99], [-7.49, 3.46, 8.47], [-9.15, 1.61, 9.48], [-7.49, 0.02, 10.04], [-7.49, 2.6, 10.7], [-9.15, 4.19, 11.3], [-7.49, 0.91, 12.21], [-9.15, 2.51, 12.8], [-9.15, 5.07, 13.48], [-7.49, 3.47, 14.07], [-9.2, 1.63, 15.0], [-7.48, 0.06, 15.46], [-7.48, 2.63, 16.19], [-9.14, 4.17, 16.79], [-7.47, 0.9, 17.5], [-9.04, 2.47, 18.32], [-8.89, 5.04, 18.91], [-7.55, 1.45, 20.0], [-7.66, 4.11, 33.26], [-9.8, 0.79, 33.25], [-8.73, 2.45, 33.41], [-0.0, 3.31, 31.84], [-7.48, 1.58, 31.85], [-6.23, 5.0, 31.92], [-0.02, 0.73, 30.32], [-7.45, 4.17, 30.32], [-8.73, 2.45, 30.3], [-7.46, 1.6, 28.78], [-0.01, 3.29, 28.78], [-8.73, 5.0, 28.8], [-9.98, 0.75, 27.25], [-7.49, 4.15, 27.25], [-6.23, 2.45, 27.25], [-0.02, 3.31, 25.71], [-7.45, 1.59, 25.72], [-8.74, 5.01, 25.68], [-7.47, 4.14, 24.17], [-0.03, 0.77, 24.15], [-8.73, 2.45, 24.18], [-9.92, 3.38, 22.59], [-7.46, 1.53, 22.68], [-6.21, 4.98, 22.58], [-0.14, 0.95, 20.97], [-7.45, 4.08, 21.05], [-8.65, 2.42, 21.19], [-2.67, 4.11, 33.26], [-4.81, 0.79, 33.25], [-3.74, 2.45, 33.41], [-4.99, 3.31, 31.84], [-2.48, 1.58, 31.85], [-1.24, 5.0, 31.92], [-5.01, 0.73, 30.32], [-2.46, 4.17, 30.32], [-3.74, 2.45, 30.3], [-2.46, 1.6, 28.78], [-5.01, 3.29, 28.78], [-3.74, 5.0, 28.8], [-4.98, 0.75, 27.25], [-2.49, 4.15, 27.25], [-1.24, 2.45, 27.25], [-5.01, 3.29, 25.73], [-2.46, 1.59, 25.72], [-3.74, 5.0, 25.71], [-2.44, 4.12, 24.22], [-5.03, 0.73, 24.2], [-3.75, 2.43, 24.22], [-5.0, 3.32, 22.7], [-2.56, 1.51, 22.68], [-1.22, 5.04, 22.61], [-4.97, 0.81, 21.07], [-2.42, 3.94, 21.28], [-3.8, 2.44, 21.18]], "relaxed_positions_A": [[-4.16, 0.94, 6.91], [-5.83, 2.42, 7.33], [-5.82, 5.02, 7.99], [-4.16, 3.46, 8.47], [-5.82, 1.61, 9.48], [-4.16, 0.02, 10.04], [-4.16, 2.6, 10.7], [-5.82, 4.19, 11.3], [-4.16, 0.91, 12.21], [-5.82, 2.51, 12.8], [-5.82, 5.07, 13.48], [-4.16, 3.47, 14.07], [-5.78, 1.63, 15.01], [-4.11, 0.02, 15.66], [-4.16, 2.59, 16.32], [-5.83, 4.15, 16.88], [-4.25, 1.04, 18.04], [-6.09, 2.48, 18.53], [-6.09, 5.0, 18.98], [-4.49, 3.48, 19.77], [-0.83, 0.94, 6.91], [-2.5, 2.42, 7.33], [-2.5, 5.02, 7.99], [-0.83, 3.46, 8.47], [-2.5, 1.61, 9.48], [-0.83, 0.02, 10.04], [-0.83, 2.6, 10.7], [-2.5, 4.19, 11.3], [-0.83, 0.91, 12.21], [-2.5, 2.51, 12.8], [-2.5, 5.07, 13.48], [-0.83, 3.47, 14.07], [-2.51, 1.65, 15.03], [-0.91, 0.03, 15.63], [-0.85, 2.59, 16.29], [-2.49, 4.21, 17.02], [-0.8, 1.03, 17.98], [-2.51, 2.63, 18.56], [-2.51, 0.05, 19.12], [-0.59, 3.65, 19.63], [-7.49, 0.94, 6.91], [-9.15, 2.42, 7.33], [-9.15, 5.02, 7.99], [-7.49, 3.46, 8.47], [-9.15, 1.61, 9.48], [-7.49, 0.02, 10.04], [-7.49, 2.6, 10.7], [-9.15, 4.19, 11.3], [-7.49, 0.91, 12.21], [-9.15, 2.51, 12.8], [-9.15, 5.07, 13.48], [-7.49, 3.47, 14.07], [-9.2, 1.62, 15.01], [-7.48, 0.05, 15.48], [-7.48, 2.62, 16.21], [-9.16, 4.18, 16.82], [-7.48, 0.88, 17.55], [-9.0, 2.49, 18.38], [-8.91, 5.05, 18.94], [-7.53, 1.44, 20.07], [-7.67, 4.03, 33.34], [-9.81, 0.71, 33.33], [-8.74, 2.37, 33.49], [-0.02, 3.24, 31.93], [-7.49, 1.5, 31.93], [-6.25, 4.93, 32.0], [-0.04, 0.65, 30.4], [-7.47, 4.09, 30.4], [-8.75, 2.37, 30.39], [-7.47, 1.53, 28.86], [-0.03, 3.22, 28.86], [-8.74, 4.93, 28.88], [-9.99, 0.67, 27.33], [-7.5, 4.08, 27.33], [-6.25, 2.37, 27.33], [-0.03, 3.24, 25.79], [-7.47, 1.53, 25.79], [-8.75, 4.94, 25.77], [-7.48, 4.09, 24.25], [-0.05, 0.71, 24.24], [-8.74, 2.39, 24.28], [-9.95, 3.28, 22.67], [-7.43, 1.51, 22.77], [-6.23, 4.92, 22.65], [-0.01, 0.75, 21.13], [-7.54, 4.09, 21.12], [-8.68, 2.37, 21.29], [-2.68, 4.03, 33.34], [-4.82, 0.71, 33.33], [-3.75, 2.37, 33.49], [-5.01, 3.24, 31.93], [-2.5, 1.5, 31.93], [-1.25, 4.93, 32.0], [-5.03, 0.65, 30.4], [-2.48, 4.09, 30.4], [-3.75, 2.37, 30.39], [-2.48, 1.53, 28.86], [-5.02, 3.22, 28.86], [-3.75, 4.93, 28.88], [-5.0, 0.67, 27.33], [-2.51, 4.08, 27.33], [-1.25, 2.37, 27.33], [-5.03, 3.22, 25.79], [-2.48, 1.51, 25.8], [-3.75, 4.92, 25.77], [-2.45, 4.04, 24.28], [-5.01, 0.65, 24.24], [-3.76, 2.37, 24.29], [-5.06, 3.23, 22.76], [-2.55, 1.47, 22.71], [-1.24, 4.96, 22.7], [-4.94, 0.69, 21.13], [-2.5, 3.96, 21.32], [-3.83, 2.38, 21.27]], "largest_force_eV_per_A": 0.078}, "notes_on_the_results": {"warnings": ["The joined cell has rearranged, moving an atom of Si in NiSi by 2.1 Å, and another search could end elsewhere.", "Alone, the slab of NiSi has rearranged, moving an atom of Si by 2.0 Å, much as in the joined cell. Its bare levels are that slab's, and the work is measured against it."]}, "run_times": ["structure search with the learned potential PET-MAD and D3 (114 atoms): 156 s on 16 vCPUs (AMD EPYC).", "r²SCAN+rVV10 relaxation of a slab in our DFT code, 3 runs (54 to 114 atoms): 76 to 337 s each on 16 vCPUs (AMD EPYC, Intel Xeon).", "r²SCAN+rVV10 single point of a slab in our DFT code, 3 runs (54 to 114 atoms): 47 to 201 s each on 16 vCPUs (AMD EPYC, Intel Xeon)."]}